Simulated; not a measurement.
{"formula": "K2N2Se", "space_group": "C2/c", "property": "refractive index and optical absorption", "method": {"name": "r²SCAN+rVV10 by independent particles, moved to HSE06's gap, without excitons, local fields, phonons or spin–orbit coupling", "program": "dft", "known_error": "In our tests on 54 crystals with direct gaps over 1.2 eV, it missed the refractive index measured below the gap by 3% on average, while Abbe numbers were about a quarter too high, and absorption near the edge was often only half the measured."}, "notes": ["The onsets share the error of HSE06's gap. In our tests on 150 semiconductors to which it gave 1 to 4 eV, HSE06 missed the measured gap by 0.3 eV on average, and was up to about 1 eV too narrow in ionic ones.", "The remaining notes are on the crystal's structure and ground state.", "The gap in r²SCAN+rVV10 is typically 20 to 30% too narrow, by our tests."], "caution": "Some of these results are doubtful; see the notes after them.", "structure": {"cell": {"a": 9.508, "b": 5.525, "c": 9.506, "beta": 109.75}, "sites": [["K", "8f", 0.1244, 0.2456, 0.1256], ["N", "8f", 0.2297, 0.3317, 0.5207], ["Se", "4e", 0, 0.748, 0.25]], "relaxed_in": "r²SCAN+rVV10", "starting_structure": "a calculated one from the Alexandria database"}, "values": {"refractive_index_at_long_wavelengths": 2.03, "electronic_permittivity": 4.13, "refractive_index_at_589_nm": 2.29, "refractive_index_at_589_nm_by_polarisation": {"perpendicular to the bc plane": 2.28, "along c": 2.28, "along b": 2.3}, "birefringence_at_long_wavelengths": 0.042, "birefringence_at_589_nm": 0.018, "abbe_number": 3.7, "onset_of_direct_absorption_at_1_per_μm_eV": 2.86, "onset_above_band_gap_eV": 0.09, "onset_of_direct_absorption_at_10_per_μm_eV": 2.9, "direct_absorption_at_589_nm_per_μm": 0, "efficiency_of_an_ideal_solar_cell_0.5_μm_thick_by_direct_absorption_percent": 6.0}, "ground_state": {"method": "r²SCAN+rVV10", "program": "dft", "energy_above_hull_meV_per_atom": 0, "magnetic_order": "none"}, "notes_on_the_results": {"notes": ["Every transition is moved up by 0.80 eV, which makes the least direct gap 2.86 eV, as in HSE06. The band gap in HSE06 is 2.78 eV, and without phonons nothing is absorbed between the two.", "The transition across r²SCAN+rVV10's least direct gap, at Γ, is allowed: its Kane energy 2|p|²/m is 1.25 eV, as a mean over polarisations. Several states lie at each end, and the Kane energy is summed over those at one end.", "Up to 10 eV, the mean ε₂, smoothed by 0.1 eV, has peaks of 12 at 3.2 eV, 4.0 at 7.0 eV and 3.9 at 9.1 eV.", "Sunlight (AM1.5G) offers 3.3 mA/cm² above the band gap of 2.78 eV, of which a film 500 nm thick on a mirror, with no reflection at its front, absorbs 2.6 by direct transitions. With only the radiative loss of a perfect absorber with that gap, a film's efficiency would be 6.0%.", "Spin–orbit coupling, which is left out, narrows the band gap by 0.08 eV, and may move the onsets by as much."]}, "run_times": {"this_property": ["HSE06 single point with band energies (10 atoms, 48 k-points, bands at 4 k-points): 20 s on 16 vCPUs (Intel Xeon).", "r²SCAN+rVV10 single point with independent-particle optics (10 atoms, 75 k-points, 88 bands, k·p interpolation between the k-points): 80 s on 4 vCPUs (Intel Xeon).", "r²SCAN+rVV10 single point with independent-particle optics (10 atoms, 75 k-points, 1 k-point for the optics, 18 empty bands): 32 s on 4 vCPUs (Intel Xeon).", "Together these used 13 vCPU-minutes."]}}